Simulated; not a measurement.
{"formula": "NaPb2NpO6", "space_group": "P2_1/c", "property": "Bader charges", "method": {"name": "r²SCAN, with Bader's analysis of the density", "program": "our DFT code", "known_error": "In our tests on over 100 crystals, our DFT code's and VASP's mean charges of an element differed by 0.01 e in the median, and by about 0.3 e at most, in perchlorates, where our DFT code's match a calculation with all the electrons."}, "notes": ["Sites are numbered by element in the order of the structure's list, and are given only where an element's atoms differ by 0.05 e or more.", "A Bader charge is not an oxidation state: in a salt it's usually smaller, and in an alloy it also counts how the atoms share the space.", "Our own script averages the atoms' charges, and gives any maximum of the density on a bond between two like atoms of a non-metal or metalloid to those atoms.", "The values leave out spin–orbit coupling.", "The remaining notes are on the crystal's structure and ground state.", "Where empty 5f levels set the gap, that in r²SCAN can be far narrower than a hybrid functional's, and we haven't tested it against measurement.", "With spin–orbit coupling a gap in r²SCAN is usually too narrow, so it needn't be nearer the real one than the gap without."], "structure": {"cell": {"a": 5.829, "b": 6.143, "c": 10.459, "beta": 123.25}, "sites": [["Na", "2a", 0, 0, 0], ["Pb", "4e", 0.2516, 0.0594, 0.731], ["Np", "2d", 0.5, 0, 0.5], ["O", "4e", 0.1817, 0.1598, 0.4828], ["O", "4e", 0.2946, 0.7361, 0.4502], ["O", "4e", 0.3621, 0.0548, 0.2648]], "relaxed_in": "r²SCAN", "starting_structure": "a calculated one from the Alexandria database"}, "values": {"mean_charges_e": {"Na": 0.89, "Pb": 1.41, "Np": 2.87, "O": -1.1}, "charges_of_unlike_sites_e": {"O1": -1.1, "O2": -1.02, "O3": -1.18}, "mean_basin_volumes_Å3": {"Na": 8.5, "Pb": 22.4, "Np": 13.1, "O": 15.1}}, "ground_state": {"method": "r²SCAN", "program": "our DFT code", "energy_above_hull_meV_per_atom": 63, "magnetic_order": "none"}, "run_times": {"this_property": ["Our DFT code, r²SCAN single point with Bader charges (20 atoms, 126 k-points): 13 s on 16 vCPUs (AMD EPYC)."]}}